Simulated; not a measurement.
{"step": "CH3* + O* → CH2* + OH*", "face": "Rh(211)", "about": "Part of a network of reactions for the thermal atomic layer deposition of Rh on itself. The slab was cut from the crystal at rev-vdW-DF2's lattice (a = 3.811 Å), and is 8.4 Å thick, with its lowest 50% of atoms held. It has (111) terraces three atoms wide, between (100) steps. In rev-vdW-DF2's tests of this slab with Cl, CO and an adatom, a finer k-mesh than the energies' moved an energy of adsorption by up to 0.02 eV (1.3%), a wider cell (where the site was the same) by 0.006 eV (0.4%), and more held layers by 0.03 eV (1.7%), where the percentages are of those energies' mean size. The clean slab has no moment in rev-vdW-DF2, but r²SCAN+rVV10 has a magnetic state that is 2 meV an atom lower, which isn't used.", "method": "Plane-wave PAW DFT in our DFT code. rev-vdW-DF2 made the structures and vibrations, from starts that learned potentials proposed, and r²SCAN+rVV10, optB88-vdW and RPBE are single points on those structures. optB88-vdW is close kin to rev-vdW-DF2, so their agreement shows little, and RPBE has no dispersion, so it binds large fragments too weakly. A star marks what is adsorbed. Each fragment is alone in its cell on a clean face, where a film that grows is crowded and rough. Energies are electronic, with no zero-point energy unless they say so. The slab is Rh72, with its lowest 36 atoms held, in a cell of 1.07 nm² by 25 Å, with a dipole correction. Its k-mesh is 2×2 shifted for structures and 3×3 for energies, which are extrapolated from a Gaussian smearing of 0.2 eV. Each energy had a search for lower electronic states. rev-vdW-DF2's also tested for a magnet, and the other methods have spin only where it found one. Wavenumbers are with the slab held still, so by the reduced mass the stretch of a bond to one of its atoms is too low, by up to about half where that atom is much the lighter. Reactants and products are each at their lowest found, and apart, from runs that aren't among those timed here. Atoms count as bonded within 1.22 times the sum of their covalent radii plus 0.1 Å, and hollows of different stacking aren't told apart.", "search": "The learned potential PET-MAD began 18 scans and 40 guesses with the bonds half made, and refined the lowest, which it also tried at 24 other places. Another learned potential climbed from 32 copies of the lowest tops. DFT tried 3 of the lowest paths, and a lower one may exist. Moves between sites and conformers are taken to be faster than the step. One calculator jumped between all these structures, which is the likely cause of any warning on its trajectory's energy.", "known_errors": ["Against 15 barriers of small molecules on Ru, Rh, Ir and NiAl, derived from measurements (three are those of functionals that match molecular beams, one of them RPBE), the mean absolute error was 0.41 eV (46% of the mean size) in rev-vdW-DF2, 0.50 (55%) in r²SCAN+rVV10, 0.35 (39%) in optB88-vdW and 0.16 (18%) in RPBE. On average rev-vdW-DF2 put the 7 from the gas 0.56 eV (77%) too low, the 5 splittings on the surface 0.29 eV (31%) too low and the 3 recombinations 0.28 eV (22%) too high. In rev-vdW-DF2, 29 differences between them of over 0.2 eV (0.87 on average) were 58% off, and 86% had the right sign. So rev-vdW-DF2 missed our pass mark (0.2 eV and 25%, with differences under 50% off and 85% right in sign). RPBE met it. Trends between faces are barely tested. No measured case had a halogen, a precursor or a large ligand, or was on Mo or a silicide.", "A random 162 steps were searched again on PET-MAD alone, about three times as hard and from another seed. In rev-vdW-DF2 its top was over 0.1 eV lower (about 14% of a typical barrier) in 24, and that much higher in 11. Only 10 of the lower ones were converged saddles that lead to the products, and those were at most 0.5 eV lower.", "As a test of the program alone, VASP made r²SCAN+rVV10 single points on the same structures for 1099 steps of smaller fragments without spin. Its barriers differed from our DFT code's by a mean 0.004 eV (0.6% of their mean size), and by at most 0.03."], "outcome": "The top is a saddle that was converged on DFT's forces, with a negative curvature along its mode. DFT relaxations from its two sides gave the structures before and after it. Those could stop at 0.05 eV/Å, so either may be a shelf and no true minimum.", "top_above_the_reactants_eV": {"rev-vdW-DF2": 1.13, "r²SCAN+rVV10": 1.12, "optB88-vdW": 1.23, "RPBE": 1.44, "range": "0.32 eV, 26% of their mean size (0.11 eV without RPBE)"}, "reaction_energy_eV": {"rev-vdW-DF2": -0.19, "r²SCAN+rVV10": -0.23, "optB88-vdW": -0.2, "RPBE": -0.17, "range": "0.06 eV, 30% of their mean size (0.04 eV without RPBE)", "signs": "agree"}, "rates": {"about": "By transition-state theory, at kT/h over the highest in free energy of the top and the two sides, with no tunnelling, diffusion or count of equivalent paths. Where two fragments meet, a constant is per site, and is to be multiplied by both coverages. The adsorbate's atoms vibrate harmonically on a rigid slab, with imaginary modes and those under 50 cm⁻¹ raised to that, which understates the entropy of what is loosely bound.", "°C": [200, 300, 400], "forward": {"rev-vdW-DF2_zero_point_change_to_the_top_eV": -0.16, "rev-vdW-DF2_prefactor_over_the_top_at_300_°C_per_s": "1.4e+12", "log10_rate_constant_per_s": {"rev-vdW-DF2": [1.8, 3.6, 4.9], "r²SCAN+rVV10": [1.9, 3.7, 5.0], "optB88-vdW": [0.7, 2.7, 4.1], "RPBE": [-1.6, 0.8, 2.5], "range": [3.5, 2.9, 2.5], "range_without_RPBE": [1.2, 1.0, 0.9]}}, "backward": {"rev-vdW-DF2_zero_point_change_to_the_top_eV": -0.17, "rev-vdW-DF2_prefactor_over_the_top_at_300_°C_per_s": "1.3e+12", "log10_rate_constant_per_s": {"rev-vdW-DF2": [0.0, 2.1, 3.6], "r²SCAN+rVV10": [-0.5, 1.7, 3.3], "optB88-vdW": [-1.2, 1.1, 2.8], "RPBE": [-3.2, -0.6, 1.3], "range": [3.2, 2.7, 2.3], "range_without_RPBE": [1.2, 1.0, 0.8]}}}, "in_rev-vdW-DF2": {"apart": {"CH3*": "C to 2 Rh; H to 1 Rh", "O*": "O to 2 Rh", "CH2*": "C to 2 Rh", "OH*": "O to 2 Rh"}, "along_the_path": {"before": {"eV_against_the_top_on_the_structures_mesh": -0.54, "parting_C1–H3_Å": 1.11, "forming_H3–O5_Å": 2.47, "bonded": "C to 3 Rh; O to 2 Rh"}, "top": {"eV_against_the_top_on_the_structures_mesh": 0.0, "parting_C1–H3_Å": 1.35, "forming_H3–O5_Å": 1.29, "bonded": "C to 3 Rh; H to 1 Rh; O to 2 Rh"}, "after": {"eV_against_the_top_on_the_structures_mesh": -1.0, "parting_C1–H3_Å": 2.96, "forming_H3–O5_Å": 0.98, "bonded": "C to 3 Rh; H to 1 Rh; O to 2 Rh"}}, "at_the_top": {"bonds_to_the_slab_Å": {"C1–Rh(s)": [2.08, 2.14, 2.49], "H4–Rh(s)": [1.92], "O5–Rh(s)": [1.97, 1.97]}, "own_bonds_Å": {"C1–H2": 1.11, "C1–H3": 1.35, "C1–H4": 1.16}, "bader_charge_e": -0.81, "bader_charges_e": {"C1": -0.48, "H2": 0.05, "H3": 0.39, "H4": 0.06, "O5": -0.83}, "work_function_eV": {"clean": 5.15, "with_it": 5.16}, "d_band_centre_of_the_bonded_atoms_when_clean_eV": -1.76, "largest_move_of_a_slab_atom_Å": 0.12, "wavenumbers_cm-1": "1446i 156 271 340 433 484 523 552 668 753 1093 1224 1259 2386 2848", "structure_Å": "C1 0.00 0.00 0.60; H2 -0.53 0.72 1.26; H3 -0.34 -1.23 1.02; H4 1.05 -0.21 1.04; O5 -0.74 -2.43 1.26; Rh(s) -0.78 -0.48 -1.28; Rh(s) -0.44 2.09 -0.67; Rh(s) 1.69 0.41 -0.65; Rh(s) -2.30 -2.22 0.07; Rh(s) -0.06 -3.87 0.09"}}, "run_times": ["a search for a fragment's poses with the learned potential PET-MAD (76 atoms): 117 s on 16 vCPUs (AMD EPYC).", "a search for a step's saddles with the learned potential PET-MAD (77 atoms): 1,662 s on 16 vCPUs (AMD EPYC).", "rev-vdW-DF2 search for a saddle and its ends in our DFT code, with the learned potential PET-MAD choosing the steps, 2 runs (77 atoms): 671 to 741 s each on 16 vCPUs (AMD EPYC, Intel Xeon).", "rev-vdW-DF2 relaxation of a slab in our DFT code (72 atoms): 34 s on 16 vCPUs (AMD EPYC).", "rev-vdW-DF2 single point on a slab in our DFT code, with a search for lower electronic states, 3 runs (72 to 77 atoms): 25 to 384 s each on 16 vCPUs (AMD EPYC).", "r²SCAN+rVV10 single point on a slab in our DFT code, with a search for lower electronic states, 2 runs (72 to 77 atoms): 122 to 158 s each on 16 vCPUs (AMD EPYC).", "optB88-vdW single point on a slab in our DFT code, with a search for lower electronic states, 2 runs (72 to 77 atoms): 38 to 84 s each on 16 vCPUs (AMD EPYC, Intel Xeon).", "RPBE single point on a slab in our DFT code, with a search for lower electronic states, 2 runs (72 to 77 atoms): 29 to 45 s each on 16 vCPUs (AMD EPYC).", "searches for saddles and their ends with a learned potential, and not DFT (77 atoms): 17 s on one shared H100.", "rev-vdW-DF2 force constants of an adsorbate by finite differences in our DFT code (77 atoms): 522 s on 16 vCPUs (AMD EPYC)."]}